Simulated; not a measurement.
{"formula": "KBiCuCl6", "space_group": "C2", "property": "magnetic ordering temperature, exchange couplings and magnons", "method": {"name": "r²SCAN+U+rVV10 (U = 3 eV on Cu) fit to collinear orders' energies, with a classical Monte Carlo", "program": "The DFT code and UppASD 6.0.2", "known_error": "Our tests had too few crystals with such spins to give its error."}, "notes": ["These values belong to the calculated collinear order, which may well not be the real one, and another order would have others.", "The couplings are from the energies of collinear orders, with the relaxed crystal held. 16 runs were made, in cells of up to 36 atoms. The k-meshes have 12 to 24 points.", "The Curie–Weiss temperature is much rougher than an ordering temperature, and can have the wrong sign where couplings compete.", "With the same couplings, quantum spins S would have mean-field and Curie–Weiss temperatures (S + 1)/S times as large as these classical ones.", "With a U the couplings and magnons may still be too strong. Classical spins order too low, which can hide that in the temperature.", "The values leave out spin–orbit coupling.", "The remaining notes are on the crystal's structure and ground state.", "In our tests on five chlorides and bromides, the gap in r²SCAN with a U was up to 1.5 eV too narrow.", "r²SCAN+U+rVV10 can choose the wrong magnetic order, or give one to a crystal that really has none.", "Where Cu is beyond divalent, the gap and the moments can be false: r²SCAN with a U gave both to LaCuO₃, whose films are paramagnetic metals (Wang et al., arXiv:2504.07369, 2025)."], "caution": "Some of these results are doubtful; see the notes after them.", "values": {"curie_temperature_K": null}, "structure": {"cell": {"a": 6.944, "b": 11.274, "c": 6.614, "beta": 94.25}, "sites": [["K", "2a", 0, 0, 0], ["Bi", "2b", 0, 0.6631, 0.5], ["Cu", "2b", 0, 0.3197, 0.5], ["Cl", "4c", 0.1281, 0.4622, 0.7203], ["Cl", "4c", 0.1653, 0.1755, 0.6955], ["Cl", "4c", 0.1914, 0.8056, 0.7545]], "relaxed_in": "r²SCAN+U+rVV10 (U = 3 eV on Cu)", "starting_structure": "a calculated one from the Alexandria database"}, "ground_state": {"method": "r²SCAN+U+rVV10", "program": "dft", "energy_above_hull_meV_per_atom": 49, "magnetic_order": "ferromagnetic", "kind_of_order_is_decided_in_this_method": false}, "notes_on_the_results": {"notes": ["The fit is too poor for any of the figures below to be given as a value. Such a misfit comes from couplings of more than two spins, from orbitals that are filled differently in different orders, or from longer couplings than could be fitted.", "They are fitted to E = −Σ J e·e over pairs of unit vectors, so a positive J favours parallel spins. There are 5 couplings, out to 9.2 Å, which take in those of longer bonds. Of the couplings, 3 are too small to tell from none, and taken as none. The fit misses the energies by 0.03 meV per spin, where those energies span 0.19 meV per spin. The spins are Cu 1.0 μB, by the orders' net moments.", "The chief couplings in meV, each with the first atom's number of such neighbours: Cu–Cu −0.03 (4 at 9.17 Å), −0.03 (2 at 9.23 Å).", "All of one atom's couplings add up to: Cu −0.18 meV.", "Cooled in UppASD, the model ends in another collinear order, 0.18 meV per spin below this order. In that state the Cu–Cu pairs at 9.17 Å that are parallel in this order have a mean cosine of −1.00, and the Cu–Cu pairs at 9.23 Å that are parallel in this order have a mean cosine of −1.00.", "In a classical Monte Carlo (UppASD) the cooled state orders at 0.50 K, against 0.69 K in mean field. That state isn't the collinear order that was calculated. The order's stiffness depends on distant couplings, which stand in for all longer ones, so the Monte Carlo's figure is rough. The Curie–Weiss temperature is −0.69 K for these classical spins.", "The remaining notes are on the crystal's structure and ground state.", "The magnetic order is undecided, since the lowest states are too close to rank with confidence.", "The gap depends on the order: in r²SCAN+U+rVV10 and on the same k-points, another state, with opposed spins and no net moment, has a gap that is 0.08 eV wider."]}, "run_times": {"this_property": ["r²SCAN+U+rVV10 single point, 16 runs (spin-polarised): from 6 s (18 atoms, 18 k-points) to 50 s (36 atoms, 12 k-points) on 16 vCPUs, summing to 6.6 min.", "UppASD, classical Heisenberg Monte Carlo temperature scan with the model's ground state (1 spin and 3 couplings per cell, supercells of some thousands of spins): 18 s on 16 vCPUs (Intel Xeon).", "Together these used 1.8 vCPU-hours."]}}